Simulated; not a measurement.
{"material": "amorphous SiO₂/largely crystalline HfO₂ with an oxide layer of 75% Ti and 25% Sn", "family": "dipole layers between amorphous silica and largely crystalline hafnia", "design": {"dopant": "Sn", "codopant": "Ti", "share": 75}, "added_cations_1e14_per_cm2": {"Sn": 1.81, "Ti": 5.44}, "method": "Learned potentials made this structure. NEP89 quenched the two films, and PET-MAD relaxed them, and then, with every mass set to 25 u, melted the middle of the stack at 5000 K, held it at 3200 K for 4.5 ps, cooled it to 1400 K in 9 ps and then to 100 K, and relaxed it. r²SCAN at 500 eV (PAW, Γ point, dipole correction) then relaxed it for up to 12 steps, towards 0.12 eV/Å. Atoms tagged 0 stayed where the potentials put them, and those tagged 2 moved as one body. The undoped stacks' and crystalline oxides' values were calculated beforehand in the DFT code, with the same PAW files. A threshold shift is the vacuum step of a blank, which is the same stack with a layer of HfO₂, less this stack's.", "check_against_measurements": "This method missed its check: for six elements, differences between mean shifts were 0.32 V off, where 0.25 was allowed and predicting no change gives 0.44. That supports a large change's direction, and not its size. The other quantities are unchecked. No measured shift was compared for Sn. Measured with Ti alone, in other stacks: about +0.25 V for 1 nm of its oxide (Maeng et al., Applied Physics Letters 96, 082905, 2010).", "limits": "There is no silicon channel, gate metal or fixed charge, and the layer was put at the interface by hand. The potentials have no explicit long-range electrostatics. PET-MAD's energies favour large dipoles more than r²SCAN's do, so it probably exaggerates differences between layers. The slab's free faces can set its gap. The melt's height is fixed by an assumed volume for each oxide, which the added thickness mostly repeats.", "note": "This is one small glass. Its step scatters from glass to glass by 0.6 to 1.2 V, depending on the layer, so only the mean of many is a prediction. A state's shares are as the DFT code divides it among the atoms, and another division would give other shares.", "zero_of_the_shifts": "The blank only adds HfO₂ to HfO₂, which should shift nothing, yet its vacuum step lies 0.26 ± 0.05 V from that of the stack with no layer, for an unknown cause. So the zero of these shifts is unsure by about that much, and those from the blank were mostly more negative than the measured ones. This layer's mean shift is negative from the blank and positive from the stack with no layer, so the calculation doesn't show which way it moves a threshold.", "threshold_shift_of_all_cells_V": {"mean": -0.15, "standard_error": 0.065, "cells": 123, "mean_from_the_stack_with_no_layer": 0.126}, "r2SCAN": {"vacuum_step_hafnia_less_silica_eV": -0.249, "slab_gap_eV": 2.337, "highest_filled_state_shares": {"O": 0.95, "Si": 0.0, "Hf": 0.05, "Ti": 0.0, "Sn": 0.0}, "lowest_empty_state_shares": {"O": 0.19, "Si": 0.01, "Hf": 0.01, "Ti": 0.79, "Sn": 0.0}, "threshold_shift_V": -1.244, "largest_force_left_eV_per_angstrom": 0.105, "dopants": {"Sn": {"effective_coordination_number": 5.4, "oxygen_bond_angstrom": 2.044, "share_of_its_oxygens_on_Si": 0.0, "share_of_its_oxygens_on_Hf": 0.8}, "Ti": {"effective_coordination_number": 4.22, "oxygen_bond_angstrom": 1.852, "share_of_its_oxygens_on_Si": 0.18, "share_of_its_oxygens_on_Hf": 0.64}}, "Si_O_Si_bridges": 45, "oxygens_on_one_Si": 6, "O_O_bonds": 0}, "HSE06_on_that_structure": {"vacuum_step_hafnia_less_silica_eV": -0.262, "slab_gap_eV": 3.556}, "structure_from_the_learned_potentials": {"cell_angstrom": [10.5, 10.5, 29.0], "elements": "O Si Si O O Si Si O O Si O O Si O O O O O Si O O O O O O O O O Si O O Si O O O Si Si O O O Si O O O Si O O Si O O Si Si Si O Si O O O O Si O O Si Si Si O Si Si O O O O Hf Hf O Hf Hf O O O Hf Hf O O O O O O O O O O Hf O O O Hf Hf Hf O O O O O O Hf O Hf O O O O O O O O O Hf Hf Hf O O O Hf O O O Hf O O Hf Hf Hf O O Hf O O Hf O O Hf O Hf O O O O O O O Ti Ti Ti O O O O O O O Sn O Ti O Ti Sn Ti", "tags": "100010111110100100110000101010101110111100001000010111000110101000100110121112112212122212122221121221112221121211222221211111121211212222111122111111111111111111111111", "positions_angstrom": [[0.324, 0.133, 9.944], [2.773, 7.508, 6.067], [5.548, 6.995, 6.871], [3.584, 1.217, 7.812], [2.478, 1.654, 10.164], [3.217, 6.475, 8.577], [10.379, 5.007, 10.586], [2.971, 3.356, 12.645], [4.111, 10.106, 9.739], [4.176, 9.822, 11.34], [8.272, 2.514, 9.173], [2.497, 7.604, 7.666], [3.072, 3.711, 14.263], [8.548, 8.969, 5.909], [0.393, 4.509, 6.646], [10.25, 8.912, 12.347], [6.854, 7.806, 7.383], [10.115, 5.268, 9.009], [3.833, 1.165, 9.36], [4.386, 8.291, 11.822], [9.142, 8.653, 8.479], [6.147, 5.694, 6.11], [2.276, 0.732, 5.68], [8.913, 0.657, 7.446], [1.415, 4.55, 10.884], [10.33, 0.14, 5.302], [2.602, 10.161, 11.78], [8.212, 4.478, 7.353], [1.469, 0.68, 10.991], [4.796, 1.503, 5.53], [9.264, 3.954, 11.112], [2.027, 4.667, 6.599], [2.984, 6.924, 10.063], [7.715, 10.292, 12.691], [5.1, 2.088, 9.762], [0.05, 9.358, 8.9], [5.33, 3.687, 9.543], [3.54, 2.304, 14.885], [8.515, 1.762, 15.156], [1.822, 7.605, 12.226], [6.69, 4.342, 6.81], [7.545, 0.778, 5.186], [4.416, 7.71, 5.915], [2.776, 3.269, 6.19], [7.002, 0.541, 11.455], [5.593, 3.934, 7.952], [2.401, 5.958, 5.632], [9.656, 5.201, 7.461], [9.346, 6.672, 6.85], [7.406, 2.108, 11.651], [8.824, 0.057, 5.914], [2.945, 4.415, 11.443], [0.414, 7.76, 11.42], [0.653, 8.194, 9.879], [1.202, 10.078, 6.007], [2.55, 5.073, 8.088], [4.798, 6.534, 8.231], [10.105, 6.373, 11.417], [3.964, 4.273, 10.176], [6.364, 1.635, 5.943], [6.649, 4.2, 10.342], [6.475, 1.238, 7.525], [7.928, 3.216, 10.604], [3.366, 1.736, 6.296], [7.773, 1.135, 8.508], [0.888, 9.844, 7.598], [3.242, 7.168, 11.617], [8.456, 7.984, 7.175], [6.737, 3.186, 5.698], [3.577, 5.732, 12.203], [7.399, 0.209, 9.861], [1.851, 8.677, 5.414], [6.339, 0.42, 18.574], [4.536, 2.131, 23.388], [6.313, 4.53, 20.2], [8.118, 3.21, 19.74], [1.08, 8.382, 19.614], [2.785, 0.983, 23.812], [6.134, 0.304, 15.681], [6.414, 7.275, 19.942], [2.783, 10.049, 22.285], [6.289, 10.047, 22.283], [4.163, 4.867, 14.582], [4.536, 3.384, 21.807], [9.775, 4.372, 20.191], [6.288, 8.674, 23.753], [9.786, 8.673, 23.765], [8.047, 8.636, 21.802], [0.503, 3.747, 17.8], [2.784, 6.235, 23.814], [4.502, 4.501, 18.295], [4.536, 0.66, 21.998], [9.784, 4.794, 22.289], [8.036, 5.912, 21.994], [6.287, 0.982, 23.812], [2.809, 9.812, 20.123], [8.257, 8.153, 19.612], [4.536, 7.382, 23.385], [4.592, 8.38, 19.732], [1.028, 8.636, 21.802], [8.038, 3.386, 21.805], [8.396, 8.706, 15.561], [6.181, 9.822, 20.233], [1.038, 1.102, 18.179], [1.035, 0.663, 21.996], [2.782, 4.795, 22.292], [4.534, 5.909, 21.999], [0.92, 3.076, 19.632], [4.644, 1.706, 17.892], [6.287, 3.424, 23.76], [2.64, 4.527, 20.059], [8.038, 0.663, 21.993], [2.274, 8.864, 17.814], [9.737, 1.898, 19.927], [1.035, 3.385, 21.809], [2.782, 8.675, 23.753], [6.286, 6.234, 23.812], [8.038, 2.13, 23.387], [6.286, 4.796, 22.289], [6.266, 5.773, 18.518], [4.537, 8.634, 21.802], [1.631, 4.19, 14.86], [3.34, 0.151, 16.247], [9.667, 0.466, 18.5], [1.953, 6.02, 17.326], [6.306, 1.99, 19.858], [9.913, 9.754, 20.117], [8.037, 7.382, 23.385], [2.72, 7.197, 19.934], [9.782, 3.422, 23.763], [2.938, 0.431, 18.368], [7.856, 10.496, 14.656], [1.032, 7.383, 23.386], [10.022, 7.228, 19.667], [9.783, 6.23, 23.814], [9.786, 10.044, 22.287], [9.786, 0.979, 23.814], [1.033, 5.91, 21.998], [4.561, 3.099, 19.694], [7.637, 4.23, 18.07], [2.838, 2.029, 19.713], [0.565, 4.982, 16.297], [2.786, 3.424, 23.764], [1.035, 2.129, 23.391], [4.752, 9.688, 18.215], [5.41, 0.234, 11.823], [0.722, 1.047, 12.38], [10.372, 9.208, 17.553], [7.905, 6.98, 17.892], [5.975, 2.992, 15.878], [8.082, 1.734, 17.938], [0.76, 9.983, 13.41], [4.845, 1.618, 15.956], [3.026, 8.898, 16.148], [6.841, 6.702, 14.237], [4.55, 6.942, 18.278], [6.205, 5.741, 16.44], [10.034, 10.288, 14.643], [1.562, 8.919, 14.913], [10.194, 6.878, 15.813], [8.97, 4.721, 15.752], [8.066, 6.635, 15.878], [7.955, 9.729, 18.354], [10.303, 8.719, 15.874], [4.252, 7.77, 15.406], [3.095, 5.8, 18.677], [7.864, 3.15, 16.372], [5.239, 6.273, 14.999]]}, "structure_after_r2SCAN": {"cell_angstrom": [10.5, 10.5, 29.0], "elements": "O Si Si O O Si Si O O Si O O Si O O O O O Si O O O O O O O O O Si O O Si O O O Si Si O O O Si O O O Si O O Si O O Si Si Si O Si O O O O Si O O Si Si Si O Si Si O O O O Hf Hf O Hf Hf O O O Hf Hf O O O O O O O O O O Hf O O O Hf Hf Hf O O O O O O Hf O Hf O O O O O O O O O Hf Hf Hf O O O Hf O O O Hf O O Hf Hf Hf O O Hf O O Hf O O Hf O Hf O O O O O O O Ti Ti Ti O O O O O O O Sn O Ti O Ti Sn Ti", "tags": "100010111110100100110000101010101110111100001000010111000110101000100110121112112212122212122221121221112221121211222221211111121211212222111122111111111111111111111111", "positions_angstrom": [[0.267, 0.124, 9.956], [2.773, 7.508, 6.067], [5.548, 6.995, 6.871], [3.584, 1.217, 7.812], [2.419, 1.61, 10.134], [3.217, 6.475, 8.577], [10.358, 5.002, 10.588], [3.025, 3.152, 12.376], [4.078, 10.083, 9.723], [4.136, 9.794, 11.325], [8.291, 2.492, 9.188], [2.497, 7.604, 7.666], [3.118, 3.231, 14.016], [8.548, 8.969, 5.909], [0.393, 4.509, 6.646], [10.274, 8.9, 12.338], [6.854, 7.806, 7.383], [10.115, 5.268, 9.009], [3.794, 1.146, 9.364], [4.357, 8.27, 11.827], [9.142, 8.653, 8.479], [6.147, 5.694, 6.11], [2.276, 0.732, 5.68], [8.913, 0.657, 7.446], [1.409, 4.587, 10.878], [10.33, 0.14, 5.302], [2.56, 10.116, 11.752], [8.212, 4.478, 7.353], [1.428, 0.652, 11.004], [4.796, 1.503, 5.53], [9.27, 3.92, 11.118], [2.027, 4.667, 6.599], [3.005, 6.895, 10.069], [7.654, 10.01, 12.488], [5.057, 2.076, 9.77], [0.05, 9.358, 8.9], [5.332, 3.663, 9.538], [3.58, 1.76, 14.469], [8.349, 1.439, 14.6], [1.801, 7.495, 12.196], [6.69, 4.342, 6.81], [7.545, 0.778, 5.186], [4.416, 7.71, 5.915], [2.776, 3.269, 6.19], [6.963, 0.456, 11.39], [5.593, 3.934, 7.952], [2.401, 5.958, 5.632], [9.656, 5.201, 7.461], [9.346, 6.672, 6.85], [7.437, 1.997, 11.644], [8.824, 0.057, 5.914], [2.954, 4.386, 11.37], [0.408, 7.738, 11.404], [0.67, 8.192, 9.87], [1.202, 10.078, 6.007], [2.55, 5.073, 8.088], [4.798, 6.534, 8.231], [10.053, 6.376, 11.395], [3.972, 4.319, 10.099], [6.364, 1.635, 5.943], [6.647, 4.128, 10.37], [6.475, 1.238, 7.525], [7.935, 3.158, 10.638], [3.366, 1.736, 6.296], [7.773, 1.135, 8.508], [0.888, 9.844, 7.598], [3.244, 7.114, 11.63], [8.456, 7.984, 7.175], [6.737, 3.186, 5.698], [3.596, 5.664, 12.209], [7.347, 0.174, 9.795], [1.851, 8.677, 5.414], [6.364, -0.167, 18.138], [4.563, 1.513, 23.03], [6.331, 3.937, 19.834], [8.157, 2.647, 19.38], [1.067, 7.772, 19.27], [2.812, 0.365, 23.454], [6.226, -0.173, 15.607], [6.435, 6.691, 19.582], [2.81, 9.431, 21.926], [6.315, 9.429, 21.924], [4.208, 4.347, 14.403], [4.562, 2.766, 21.448], [9.809, 3.781, 19.828], [6.315, 8.056, 23.394], [9.813, 8.055, 23.406], [8.073, 8.018, 21.443], [0.515, 3.159, 17.46], [2.81, 5.617, 23.455], [4.527, 3.944, 17.947], [4.563, 0.042, 21.639], [9.81, 4.176, 21.93], [8.062, 5.294, 21.635], [6.314, 0.364, 23.453], [2.835, 9.217, 19.763], [8.27, 7.603, 19.256], [4.562, 6.764, 23.026], [4.612, 7.814, 19.372], [1.054, 8.018, 21.443], [8.065, 2.768, 21.446], [8.47, 8.184, 15.162], [6.215, 9.233, 19.834], [1.068, 0.532, 17.839], [1.062, 0.045, 21.637], [2.809, 4.177, 21.933], [4.561, 5.291, 21.64], [0.95, 2.478, 19.297], [4.624, 1.18, 17.565], [6.314, 2.806, 23.401], [2.658, 3.938, 19.701], [8.065, 0.045, 21.634], [2.31, 8.308, 17.441], [9.745, 1.304, 19.58], [1.061, 2.767, 21.45], [2.808, 8.057, 23.394], [6.312, 5.616, 23.453], [8.065, 1.512, 23.028], [6.312, 4.178, 21.93], [6.273, 5.227, 18.157], [4.563, 8.016, 21.443], [1.67, 3.643, 14.621], [3.367, -0.33, 15.915], [9.7, -0.095, 18.161], [1.926, 5.504, 17.026], [6.364, 1.403, 19.424], [9.917, 9.164, 19.772], [8.064, 6.764, 23.026], [2.729, 6.617, 19.582], [9.808, 2.804, 23.404], [2.951, -0.114, 18.066], [7.875, 10.075, 14.442], [1.059, 6.765, 23.027], [10.012, 6.632, 19.336], [9.809, 5.612, 23.455], [9.813, 9.426, 21.928], [9.812, 0.361, 23.455], [1.06, 5.292, 21.639], [4.617, 2.53, 19.336], [7.651, 3.695, 17.72], [2.874, 1.452, 19.402], [0.563, 4.44, 16.014], [2.812, 2.806, 23.406], [1.061, 1.511, 23.032], [4.749, 9.122, 17.836], [5.361, 0.232, 11.799], [0.705, 1.013, 12.407], [10.4, 8.569, 17.315], [7.922, 6.453, 17.518], [5.948, 2.514, 15.602], [8.182, 1.192, 17.48], [0.739, 9.951, 13.464], [4.854, 1.138, 15.662], [3.095, 8.42, 15.826], [6.905, 6.16, 13.852], [4.552, 6.385, 17.923], [6.221, 5.296, 16.071], [10.023, 10.054, 14.75], [1.538, 8.607, 14.677], [10.245, 6.361, 15.474], [8.985, 4.238, 15.425], [8.097, 6.138, 15.507], [7.992, 9.184, 17.971], [10.348, 8.187, 15.611], [4.284, 7.319, 14.951], [3.099, 5.23, 18.348], [7.868, 2.668, 16.02], [5.273, 5.804, 14.612]]}, "run_times": ["melt and quench of 2 cells with the learned potential PET-MAD, 64 runs (168 atoms): 2,200 to 5,316 s each on 4 vCPUs (AMD EPYC, Intel Xeon).", "r²SCAN relaxation, 128 runs (168 atoms): 105 to 1,274 s each on 16 vCPUs (AMD EPYC, Intel Xeon).", "HSE06 single point, 4 runs (168 atoms): 670 to 1,073 s each on 16 vCPUs (AMD EPYC, Intel Xeon)."]}